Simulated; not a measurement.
{"formula": "AuSn4", "space_group": "Ccce", "property": "vacancy", "of": {"defect": "Sn vacancy", "charge": 0}, "method": {"name": "r²SCAN supercell, relaxed in a fixed cell", "program": "dft", "known_error": "In 25 pure metals the vacancy's energy was 0.3 eV from the measured one on average and up to 1.1 eV off; no alloy or metallic compound was checked, and of magnetic compounds only two oxides, whose O vacancies were 0.3 and 0.9 eV too high."}, "notes": ["It is in a supercell of 60 atoms that repeats every 11.9 Å.", "Its cell was run without spin, so no moment was looked for.", "The values leave out spin–orbit coupling.", "The remaining notes are on the crystal's structure and ground state.", "r²SCAN puts grey tin, the reference for Sn, about 0.1 eV per atom too far below white tin, the metal (against the real difference in Mehl et al., arXiv:2010.07168). So a metal's formation energy can be about 0.1 eV too high for each Sn atom, as our fit to measured intermetallics also finds, with a wide scatter. That changes its energy above the hull only where elemental Sn is a competing phase."], "caution": "Some of these results are doubtful; see the notes after them.", "values": {"formation_energy_with_its_atom_put_in_its_element_eV": 0.27, "the_same_with_no_atom_moved_eV": 0.63, "element_as": "grey Sn (space group Fd-3m)", "change_of_net_moment_muB": null}, "structure": {"origin_choice": 2, "cell": {"a": 6.577, "b": 11.854, "c": 6.538}, "sites": [["Au", "4a", 0, 0.25, 0.25], ["Sn", "16i", 0.1647, 0.1194, 0.5852]], "relaxed_in": "r²SCAN", "starting_structure": "a calculated one from the Materials Project"}, "ground_state": {"method": "r²SCAN", "program": "dft", "energy_above_hull_meV_per_atom": 85, "magnetic_order": "none"}, "notes_on_the_results": {"notes": ["Relaxing moves the nearest atoms: 2 Au by 0.20 Å outwards on average; 6 Sn by 0.14 Å inwards on average.", "A learned potential (PET-OMat) gave DFT its first guess, and found no other low minimum by pushing the atoms around this vacancy.", "The crystal lies above a mixture that has elemental Sn, so Sn's chemical potential in it may be above the element's, which would raise the energy by as much."]}, "run_times": {"this_property": ["The learned potential PET-OMat, relaxations of a supercell with a vacancy (59 atoms, 1 defect position): 45 s on 16 vCPUs (Intel Xeon).", "r²SCAN relaxation in a fixed cell, 2 runs (16 k-points, 4 steps): 1.7 min (60 atoms) and 1.9 min (59 atoms) on 16 vCPUs (AMD EPYC).", "r²SCAN single point, 3 runs: from 17 s (10 atoms, 750 k-points) to 6.4 min (59 atoms, 5×5×5 k-mesh) on 16 vCPUs (AMD EPYC), summing to 7.9 min.", "r²SCAN single point (10 atoms, 96 k-points): 11 s on 4 vCPUs (AMD EPYC).", "Together these used 3.3 vCPU-hours.", "Its runs, timed or not, include those on the perfect crystal, but not any shared ones behind its element's energy."]}}